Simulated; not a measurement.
{"formula": "AuIn8Bi2", "space_group": "C2/m", "property": "Mössbauer parameters", "of": {"nucleus": "197Au"}, "method": {"name": "r²SCAN", "program": "dft", "known_error": "Those of linear gold(I) were 11 to 38% too small, and those of square-planar gold(III) up to 1.9 mm/s off, most of all where the measured one is near zero."}, "notes": ["Spin–orbit coupling is left out, which can move the gradients at and beside Au, In and Bi. In our tests it moved some heavy elements' by next to nothing, and Bi's in Bi₂Se₃ by over half.", "Where the asymmetry is near 1, the signs and Vzz's axis say little.", "The line was fitted to shifts from −1.47 to +2.45 mm/s, so one outside that range may be further off."], "caution": "The crystal's structure or ground state is in some doubt; see the notes after the results.", "values": {"sites": {"Au": {"isomer_shift_mm_per_s": null, "quadrupole_splitting_mm_per_s": -0.63, "Vzz_1e21_V_per_m2": -5.36, "asymmetry": 0.84, "Vzz_axis": "at 22° to its shortest bond (to In)"}}}, "structure": {"cell": {"a": 18.628, "b": 4.562, "c": 7.598, "beta": 101.95}, "sites": [["Au", "2a", 0, 0, 0], ["In", "4i", 0.1233, 0, 0.8466], ["In", "4i", 0.137, 0, 0.2767], ["In", "4i", 0.2855, 0, 0.8829], ["In", "4i", 0.4962, 0, 0.7627], ["Bi", "4i", 0.3641, 0, 0.4277]], "relaxed_in": "r²SCAN", "starting_structure": "a calculated one from the Alexandria database"}, "ground_state": {"method": "r²SCAN", "program": "dft", "energy_above_hull_meV_per_atom": null, "magnetic_order": "none"}, "notes_on_the_results": {"notes": ["The parameters are for atoms at rest. Velocities are for the γ ray of 77.3 keV. The splitting has the sign of eQVzz, for the ground level's tabulated quadrupole moment Q of +547 mb (Stone, IAEA, INDC(NDS)-0833, 2021).", "At Au the isomer shift comes out as +3.19 mm/s.", "At Au, a coarser mesh of k-points changes the quadrupole splitting by 0.04 mm/s.", "By Löwdin's projections in the DFT code, Au's d orbitals hold 9.60 electrons, and dxy + dx²−y² − (dxz + dyz)/2 − dz² is +0.03, with z along the axis of Vzz. These counts move charge from anions to cations, so they compare only between sites with like neighbours, and to about 0.03 electron. A positive imbalance makes Vzz more positive, but uneven p orbitals, which aren't counted, often outweigh it.", "The isomer shift is against a source in Pt, from the density at the nucleus by a straight line that is fitted to the measured shifts of 12 sites. It misses those by nearly a fifth of their range, so the shift isn't given as a value.", "The remaining notes are on the crystal's structure and ground state.", "Started from a learned potential's guess instead, DFT relaxes the crystal into another form, with space group Immm and 28.10 Å³ per atom, which is 4 meV per atom lower."]}, "run_times": {"this_property": ["r²SCAN single point with electric field gradients (11 atoms, 588 k-points): 81 s on 4 vCPUs (Intel Xeon).", "r²SCAN single point with electric field gradients on a coarser k-mesh as a check (11 atoms, 336 k-points): 2.0 min on 4 vCPUs (Intel Xeon).", "r²SCAN single point (11 atoms, 336 k-points): 16 s on 16 vCPUs (AMD EPYC).", "Together these used 18 vCPU-minutes."]}}